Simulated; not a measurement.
{"material": "Fm-3m Co(111) on P6₃/mmc Ti₂AlN(0001)", "family": "joints between two conductors", "design": {"substrate": "Ti2AlN", "film": "Co Fm-3m", "fit": 1}, "method": "One abrupt interface between two stoichiometric slabs in vacuum, at 0 K, with the film strained to the substrate. Each crystal was relaxed beforehand in r²SCAN+rVV10 in VASP. The learned potential PET-MAD ranked its faces and endings, and with D3 chose the arrangement, and but for a ferromagnet set the film's thinning and inner displacements and each slab's far face, which DFT holds as they are. r²SCAN+rVV10 in our DFT code (PAW, 480 eV, dipole correction) relaxed up to 6 Å on each side of the interface, and the same atoms of each slab alone, for up to three pairs of endings. The values are those of the pair with the highest work of separation less what its two cuts cost in the potential.", "check_against_measurements": {"summary": "The works were compared with published values for 30 pairs. The 6 pairs of solid elements, whose values rest on estimated surface energies, were 0.27 J/m² off (root mean square), but the 24 of a metal on a carbide, nitride or boride, mostly measured as liquid drops and then raised by 28% (the median by which the solid metals' calculated surface energies exceed their liquids' measured surface tensions), were 1.3 J/m² too high on average, and their differences hardly beat predicting none (1.15 against 1.26 J/m²). The work functions of 41 faces, nearly all of elements, were 0.31 eV off, and 0.11 eV too low on average. Works between other compounds, and the distance, are unchecked. About a fifth of the library was added after this comparison: most of its magnets, ordered alloys and semimetals, every crystal of over 24 atoms, and those with Pr, Nd or a noble gas.", "properties": {"work of separation": {"bar": "missed, with an error in a change of 1.18 J/m², against a bar of 0.45 and 1.44 for predicting no change", "least_change_taken_as_resolved": "1.45 J/m²"}, "contact potential": {"bar": "missed, with an error in a change of 0.41 eV, against a bar of 0.30 and 0.82 for predicting no change", "least_change_taken_as_resolved": "0.45 eV"}}}, "warnings": ["Nothing tests whether the two crystals would react, or whether this interface could be grown. Other faces, endings or oxygen contents can give very different values."], "substrate": {"formula": "Ti2AlN", "space_group": "P6_3/mmc", "lattice_lengths_A": [2.975, 2.975, 13.605], "face": "(0001)", "cells_in_the_ending": 1, "outer_planes_before_relaxing": "Ti, N at 1.2 Å, Ti at 2.3 Å", "bare_work_function_eV": 4.87}, "film": {"formula": "Co", "space_group": "Fm-3m", "lattice_lengths_A": [3.502, 3.502, 3.502], "face": "(111)", "cells_in_the_ending": 1, "outer_planes_before_relaxing": "Co, Co at 2.0 Å", "bare_work_function_eV": 4.96}, "fit": "4 cells of Co(111) on 3 of Ti₂AlN(0001), with [1-10] along [1-100], in 23.0 Å² and 48 atoms; the film is strained by +4.0% and +4.0% in the plane and −4.4% along its normal", "values": {"work_of_separation_J_per_m2": 5.24, "shortest_distance_across_A": 2.38, "contact_potential_eV": 0.09}, "standard_errors": {}, "definitions": {"work_of_separation_J_per_m2": "The energy to part the interface into two relaxed slabs, with the film still strained.", "shortest_distance_across_A": "The shortest distance between an atom of the substrate and one of the film.", "contact_potential_eV": "The film's work function less the substrate's, on the bare faces that join."}, "search": ["the learned potential PET-MAD, with D3's dispersion, relaxed 32 placings of 2 pairs of endings, and has a work of separation of 6.20 J/m² for this one", "Ti₂AlN ends, before relaxing and in one cell of its face, in Ti, N at 1.2 Å, Ti at 2.3 Å", "the potential has no spin, and was given Ni in place of Co", "in the search, ferromagnetic Co kept its bulk's structure throughout"], "other_endings": [], "bonding": "shortest distance across 2.38 Å (Co–Ti, the film's atom first); contacts within 1.17 times their covalent radii and 0.7 Å of both atoms' shortest: Co–Ti 43.5 per nm² at 2.38–3.05 Å", "structure": {"cell_A": [[0.0, 5.153, 0.0], [-4.463, -2.577, 0.0], [0.0, 0.0, 38.4]], "symbols": "Al Ti N Ti Al Ti N Ti Al Ti N Ti Al Ti N Ti Al Ti N Ti Al Ti N Ti Co Co Co Co Co Co Co Co Co Co Co Co Co Co Co Co Co Co Co Co Co Co Co Co", "substrate_atoms": 24, "positions_from_the_learned_potential_A": [[-2.97, 1.71, 7.68], [-1.49, 0.86, 9.91], [-2.98, 0.0, 11.08], [-2.98, 1.72, 12.24], [-1.49, 0.86, 14.45], [-2.98, 1.71, 16.66], [-2.98, -0.0, 17.85], [-1.49, 0.89, 18.98], [-4.46, -0.86, 7.68], [-2.98, 3.43, 9.91], [-0.0, 0.0, 11.08], [-0.0, 1.72, 12.24], [-2.98, -1.72, 14.45], [-4.45, -0.87, 16.66], [-0.0, 5.15, 17.84], [-2.94, 3.41, 18.99], [-1.49, 4.29, 7.68], [-0.0, 3.43, 9.91], [-1.49, 2.58, 11.08], [-1.49, -0.86, 12.24], [-0.0, 3.44, 14.45], [-1.49, -0.85, 16.66], [-1.49, 2.57, 17.77], [-0.03, 3.42, 18.99], [-2.19, 1.3, 30.72], [-2.94, 2.59, 28.78], [-3.68, 1.3, 26.85], [-2.19, 1.3, 24.92], [-2.94, 2.59, 22.99], [-3.68, 1.3, 21.05], [-2.19, 3.88, 30.72], [-2.94, 0.02, 28.78], [-3.68, -1.27, 26.85], [-2.19, 3.88, 24.92], [-2.94, 0.02, 22.99], [-3.68, -1.27, 21.05], [-4.42, 0.02, 30.72], [-0.71, 3.88, 28.78], [-1.45, 2.59, 26.85], [-4.42, 0.02, 24.92], [-0.71, 3.88, 22.99], [-1.45, 2.59, 21.05], [-4.42, 2.59, 30.72], [-0.71, 1.3, 28.78], [-1.45, 0.02, 26.85], [-4.42, 2.59, 24.92], [-0.71, 1.3, 22.99], [-1.45, 0.02, 21.05]], "relaxed_positions_A": [[-2.97, 1.71, 7.68], [-1.49, 0.86, 9.91], [-2.98, 0.0, 11.08], [-2.98, 1.72, 12.24], [-1.49, 0.86, 14.45], [-2.98, 1.71, 16.66], [-2.98, 0.0, 17.81], [-1.5, 0.89, 18.97], [-4.46, -0.86, 7.68], [-2.98, 3.43, 9.91], [-0.0, 0.0, 11.08], [-0.0, 1.72, 12.24], [-2.98, -1.72, 14.45], [-4.45, -0.86, 16.66], [0.0, 5.16, 17.82], [-2.95, 3.43, 18.97], [-1.49, 4.29, 7.68], [-0.0, 3.43, 9.91], [-1.49, 2.58, 11.08], [-1.49, -0.86, 12.24], [0.0, 3.44, 14.45], [-1.49, -0.85, 16.66], [-1.48, 2.58, 17.77], [-0.02, 3.42, 18.97], [-2.19, 1.3, 30.9], [-2.94, 2.59, 28.97], [-3.68, 1.3, 27.04], [-2.2, 1.3, 25.05], [-2.94, 2.64, 23.08], [-3.56, 1.36, 21.12], [-2.19, 3.88, 30.9], [-2.94, 0.01, 28.97], [-3.68, -1.28, 27.04], [-2.18, 3.88, 25.05], [-2.94, 0.01, 23.07], [-3.8, -1.2, 21.13], [-4.42, 0.01, 30.9], [-0.71, 3.88, 28.97], [-1.45, 2.59, 27.04], [-4.42, -0.0, 25.06], [-0.66, 3.85, 23.08], [-1.46, 2.59, 21.11], [-4.42, 2.59, 30.9], [-0.71, 1.3, 28.97], [-1.45, 0.01, 27.04], [-4.43, 2.59, 25.06], [-0.75, 1.27, 23.08], [-1.44, -0.12, 21.13]], "largest_force_eV_per_A": 0.042}, "run_times": ["structure search with the learned potential PET-MAD and D3 (48 atoms): 71 s on 16 vCPUs (AMD EPYC).", "r²SCAN+rVV10 relaxation of a slab in our DFT code, 3 runs (24 to 48 atoms): 59 to 271 s each on 16 vCPUs (AMD EPYC, Intel Xeon).", "r²SCAN+rVV10 single point of a slab in our DFT code, 3 runs (24 to 48 atoms): 20 to 269 s each on 16 vCPUs (AMD EPYC)."]}